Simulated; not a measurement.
{"formula": "C15H16N2OS", "space_group": "P2_1", "property": "electric field gradients and quadrupole couplings", "method": {"name": "r²SCAN+rVV10", "program": "dft", "known_error": "In our tests on 74 crystals, 83 quadrupole couplings of various elements lay typically 10% from the measured ones, and within 25% four times in five, though small ones can be far off."}, "notes": ["The gradients are for atoms at rest. Vzz is the tensor's principal value of largest size. A coupling is the size of eQVzz/h, for the isotope's tabulated quadrupole moment Q (Stone, IAEA, INDC(NDS)-0833, 2021). A site's number counts its element's sites in the structure's order.", "Our tests had no ²H, and no ¹⁴N in a molecule. Where water or a CH₃, NH₃ or NH₄ group turns, a measured coupling is an average, and can be far smaller.", "The remaining notes are on the crystal's structure and ground state.", "In a crystal of molecules, the gap in r²SCAN+rVV10 was typically 35 to 45% narrower than by G₀W₀ in our tests."], "caution": "Some of these results are doubtful; see the notes after them.", "structure": {"cell": {"a": 5.2, "b": 10.934, "c": 11.374, "beta": 89.85}, "sites": [["C", "2a", 0.024, 0, 0.3827], ["C", "2a", 0.0612, 0.0729, 0.1496], ["C", "2a", 0.1358, 0.4936, 0.8171], ["C", "2a", 0.117, 0.6908, 0.1893], ["C", "2a", 0.1552, 0.4594, 0.6991], ["C", "2a", 0.1608, 0.8944, 0.7688], ["C", "2a", 0.2242, 0.0764, 0.3479], ["C", "2a", 0.2396, 0.1141, 0.2315], ["C", "2a", 0.1983, 0.8061, 0.6642], ["C", "2a", 0.3176, 0.4402, 0.9064], ["C", "2a", 0.3341, 0.6338, 0.2545], ["C", "2a", 0.379, 0.6841, 0.375], ["C", "2a", 0.4145, 0.8925, 0.6278], ["C", "2a", 0.4716, 0.4803, 0.0965], ["C", "2a", 0.4805, 0.5414, 0.2129], ["H", "2a", -0.0309, 0.9316, 0.7829], ["H", "2a", -0.0034, 0.4722, 0.5263], ["H", "2a", 0.0647, 0.64, 0.1109], ["H", "2a", 0.0765, 0.101, 0.0585], ["H", "2a", 0.0349, 0.803, 0.6044], ["H", "2a", -0.0487, 0.6999, 0.2482], ["H", "2a", 0.168, 0.7842, 0.1632], ["H", "2a", 0.2576, 0.3454, 0.9257], ["H", "2a", 0.2592, 0.7134, 0.6851], ["H", "2a", 0.3355, 0.7818, 0.3769], ["H", "2a", 0.3104, 0.4002, 0.6703], ["H", "2a", 0.3655, 0.1071, 0.4113], ["H", "2a", 0.2516, 0.64, 0.4391], ["H", "2a", 0.3928, 0.1742, 0.2023], ["H", "2a", 0.4238, 0.1699, 0.5956], ["H", "2a", 0.5118, 0.4334, 0.8684], ["O", "2a", 0.4069, 0.3922, 0.4396], ["N", "2a", 0.3212, 0.5098, 0.0139], ["N", "2a", 0.3445, 0.979, 0.7136], ["S", "2a", 0.3049, 0.8542, 0.9099]], "relaxed_in": "r²SCAN+rVV10", "starting_structure": "a measured one from the Crystallography Open Database"}, "values": {"sites": {"C1": {"Vzz_1e21_V_per_m2": 3.01, "asymmetry": 0.11}, "C2": {"Vzz_1e21_V_per_m2": 2.91, "asymmetry": 0.08}, "C3": {"Vzz_1e21_V_per_m2": 2.87, "asymmetry": 0.38}, "C4": {"Vzz_1e21_V_per_m2": -1.01, "asymmetry": 0.8}, "C5": {"Vzz_1e21_V_per_m2": 2.82, "asymmetry": 0.11}, "C6": {"Vzz_1e21_V_per_m2": 2.61, "asymmetry": 1.0}, "C7": {"Vzz_1e21_V_per_m2": 2.87, "asymmetry": 0.15}, "C8": {"Vzz_1e21_V_per_m2": 3.01, "asymmetry": 0.11}, "C9": {"Vzz_1e21_V_per_m2": 1.48, "asymmetry": 0.56}, "C10": {"Vzz_1e21_V_per_m2": 2.09, "asymmetry": 0.32}, "C11": {"Vzz_1e21_V_per_m2": 3.07, "asymmetry": 0.15}, "C12": {"Vzz_1e21_V_per_m2": 0.77, "asymmetry": 0.5}, "C13": {"Vzz_1e21_V_per_m2": 3.67, "asymmetry": 0.6}, "C14": {"Vzz_1e21_V_per_m2": -2.71, "asymmetry": 0.24}, "C15": {"Vzz_1e21_V_per_m2": 2.17, "asymmetry": 0.61}, "H1": {"Vzz_1e21_V_per_m2": 2.71, "asymmetry": 0.03, "isotope": "2H", "quadrupole_coupling_size_MHz": 0.187, "highest_NQR_line_MHz": 0.142}, "H2": {"Vzz_1e21_V_per_m2": 2.9, "asymmetry": 0.04, "isotope": "2H", "quadrupole_coupling_size_MHz": 0.2, "highest_NQR_line_MHz": 0.152}, "H3": {"Vzz_1e21_V_per_m2": 2.81, "asymmetry": 0.03, "isotope": "2H", "quadrupole_coupling_size_MHz": 0.194, "highest_NQR_line_MHz": 0.147}, "H4": {"Vzz_1e21_V_per_m2": 2.93, "asymmetry": 0.05, "isotope": "2H", "quadrupole_coupling_size_MHz": 0.202, "highest_NQR_line_MHz": 0.154}, "H5": {"Vzz_1e21_V_per_m2": 2.73, "asymmetry": 0.02, "isotope": "2H", "quadrupole_coupling_size_MHz": 0.189, "highest_NQR_line_MHz": 0.142}, "H6": {"Vzz_1e21_V_per_m2": 2.76, "asymmetry": 0.04, "isotope": "2H", "quadrupole_coupling_size_MHz": 0.191, "highest_NQR_line_MHz": 0.145}, "H7": {"Vzz_1e21_V_per_m2": 2.76, "asymmetry": 0.04, "isotope": "2H", "quadrupole_coupling_size_MHz": 0.191, "highest_NQR_line_MHz": 0.145}, "H8": {"Vzz_1e21_V_per_m2": 2.58, "asymmetry": 0.06, "isotope": "2H", "quadrupole_coupling_size_MHz": 0.178, "highest_NQR_line_MHz": 0.136}, "H9": {"Vzz_1e21_V_per_m2": 2.78, "asymmetry": 0.02, "isotope": "2H", "quadrupole_coupling_size_MHz": 0.192, "highest_NQR_line_MHz": 0.145}, "H10": {"Vzz_1e21_V_per_m2": 2.75, "asymmetry": 0.03, "isotope": "2H", "quadrupole_coupling_size_MHz": 0.19, "highest_NQR_line_MHz": 0.144}, "H11": {"Vzz_1e21_V_per_m2": 2.87, "asymmetry": 0.06, "isotope": "2H", "quadrupole_coupling_size_MHz": 0.198, "highest_NQR_line_MHz": 0.151}, "H12": {"Vzz_1e21_V_per_m2": 2.9, "asymmetry": 0.07, "isotope": "2H", "quadrupole_coupling_size_MHz": 0.2, "highest_NQR_line_MHz": 0.154}, "H13": {"Vzz_1e21_V_per_m2": 2.75, "asymmetry": 0.03, "isotope": "2H", "quadrupole_coupling_size_MHz": 0.19, "highest_NQR_line_MHz": 0.144}, "H14": {"Vzz_1e21_V_per_m2": 2.83, "asymmetry": 0.06, "isotope": "2H", "quadrupole_coupling_size_MHz": 0.196, "highest_NQR_line_MHz": 0.15}, "H15": {"Vzz_1e21_V_per_m2": 2.81, "asymmetry": 0.03, "isotope": "2H", "quadrupole_coupling_size_MHz": 0.194, "highest_NQR_line_MHz": 0.147}, "H16": {"Vzz_1e21_V_per_m2": 2.59, "asymmetry": 0.06, "isotope": "2H", "quadrupole_coupling_size_MHz": 0.179, "highest_NQR_line_MHz": 0.137}, "O": {"Vzz_1e21_V_per_m2": -13.9, "asymmetry": 0.07, "isotope": "17O", "quadrupole_coupling_size_MHz": 8.61, "highest_NQR_line_MHz": 2.58}, "N1": {"Vzz_1e21_V_per_m2": -7.62, "asymmetry": 0.17, "Vzz_axis": "at 56° to its shortest bond (to C)", "isotope": "14N", "quadrupole_coupling_size_MHz": 3.76, "highest_NQR_line_MHz": 2.98}, "N2": {"Vzz_1e21_V_per_m2": -7.88, "asymmetry": 0.16, "Vzz_axis": "at 72° to its shortest bond (to C)", "isotope": "14N", "quadrupole_coupling_size_MHz": 3.89, "highest_NQR_line_MHz": 3.08}, "S": {"Vzz_1e21_V_per_m2": -20.3, "asymmetry": 0.79, "isotope": "33S", "quadrupole_coupling_size_MHz": 34.0, "highest_NQR_line_MHz": 18.7}}}, "ground_state": {"method": "r²SCAN+rVV10", "program": "dft", "energy_above_hull_meV_per_atom": 216, "magnetic_order": "none"}, "notes_on_the_results": {"notes": ["By Löwdin's projections, N1's p orbital along the axis of Vzz holds 1.55 electrons, and the two across it 1.18 each on average; N2's p orbital along the axis of Vzz holds 1.57 electrons, and the two across it 1.17 each on average. These counts move charge from anions to cations, so they compare only between sites with like neighbours, and to about 0.03 electron. In our tests such counts followed large changes of a gradient, but not always those of about 10%.", "Where the asymmetry is near 1, Vzz's sign and axis say little.", "The remaining notes are on the crystal's structure and ground state.", "Its volume ends 10% smaller than in the measured structure from which it began. The calculation leaves out thermal and zero-point expansion."]}, "run_times": {"this_property": ["r²SCAN+rVV10 single point with electric field gradients (70 atoms, 72 k-points): 32 s on 16 vCPUs (AMD EPYC).", "r²SCAN+rVV10 single point (70 atoms, 72 k-points): 63 s on 16 vCPUs (AMD EPYC).", "Together these used 25 vCPU-minutes."]}}